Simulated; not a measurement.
{"formula": "C10H17N3O5", "space_group": "P-1", "property": "spin–orbit splittings at the band edges", "method": {"name": "r²SCAN with spin–orbit coupling", "program": "dft", "known_error": "In our tests on 11 semiconductors with no atom heavier than tellurium, r²SCAN's split-off energies were typically 5% under the measured ones (in Carrier and Wei, arXiv:cond-mat/0403409), while its gaps are usually too narrow, and its spin splittings have had only one test against measurement (Sakano et al., arXiv:1205.3005)."}, "notes": ["The bands, and so the gap, were made self-consistent with spin–orbit coupling, with no atom moved.", "The crystal has an inversion, which with time reversal keeps every level twofold, so no band's spins are split.", "Coordinates of k are in the reciprocal axes of the conventional cell.", "The remaining notes are on the crystal's structure and ground state.", "In a crystal of molecules, the gap in r²SCAN+rVV10 was typically 35 to 45% narrower than by G₀W₀ in our tests."], "values": {"r²SCAN_gap_without_the_coupling_eV": 3.52, "r²SCAN_gap_with_the_coupling_eV": 3.52, "valence_top_at": "zone-boundary point k = (0, 0, 0.5)", "conduction_bottom_at": "zone-boundary point k = (0.5, −0.5, 0.5)", "valence_spin_splitting_meV": 0, "valence_spin_splitting_coefficient_α_eV_Å": 0, "conduction_spin_splitting_meV": 0, "conduction_spin_splitting_coefficient_α_eV_Å": 0}, "structure": {"cell": {"a": 7.349, "b": 8.458, "c": 10.646, "alpha": 109.74, "beta": 102.66, "gamma": 100.32}, "sites": [["C", "2i", 0.0307, 0.2141, 0.0029], ["C", "2i", 0.0496, 0.7862, 0.2602], ["C", "2i", 0.086, 0.1296, 0.7794], ["C", "2i", 0.0883, 0.7863, 0.4054], ["C", "2i", 0.1256, 0.1295, 0.9125], ["C", "2i", 0.1437, 0.7099, 0.1645], ["C", "2i", 0.3029, 0.6277, 0.2038], ["C", "2i", 0.3745, 0.7336, 0.8196], ["C", "2i", 0.4395, 0.1353, 0.3102], ["C", "2i", 0.4404, 0.6992, 0.6899], ["H", "2i", 0.0386, 0.3383, 0.4221], ["H", "2i", 0.0606, 0.2202, 0.1092], ["H", "2i", 0.1439, 0.4379, 0.3451], ["H", "2i", 0.1559, 0.0638, 0.7052], ["H", "2i", 0.2273, 0.0631, 0.946], ["H", "2i", 0.1899, 0.4823, 0.7403], ["H", "2i", 0.2431, 0.5933, 0.9165], ["H", "2i", 0.258, 0.7973, 0.8144], ["H", "2i", 0.2737, 0.2481, 0.4247], ["H", "2i", 0.3138, 0.071, 0.4553], ["H", "2i", 0.3081, 0.0759, 0.2204], ["H", "2i", 0.3129, 0.641, 0.5968], ["H", "2i", 0.4094, 0.5068, 0.8488], ["H", "2i", 0.4734, 0.3947, 0.3157], ["H", "2i", 0.4778, 0.9595, 0.6902], ["H", "2i", 0.4927, 0.2594, 0.527], ["H", "2i", 0.4938, 0.8145, 0.9148], ["O", "2i", 0.0217, 0.3361, 0.5814], ["O", "2i", 0.0887, 0.3221, 0.3414], ["O", "2i", 0.2161, 0.913, 0.5029], ["O", "2i", 0.321, 0.6045, 0.3169], ["O", "2i", 0.4042, 0.5918, 0.1236], ["N", "2i", 0.1029, 0.7098, 0.0356], ["N", "2i", 0.2989, 0.567, 0.8322], ["N", "2i", 0.3769, 0.1808, 0.4383]], "relaxed_in": "r²SCAN+rVV10", "starting_structure": "a measured one from the Crystallography Open Database"}, "ground_state": {"method": "r²SCAN+rVV10", "program": "dft", "energy_above_hull_meV_per_atom": 125, "magnetic_order": "none"}, "notes_on_the_results": {"notes": ["Without the coupling, neither edge is a threefold level that lies clear of the other bands, so no split-off energy is given."]}, "run_times": {"this_property": ["r²SCAN single point, 2 runs (70 atoms): 6 s (18 k-points) and 23 s (80 k-points) on 16 vCPUs (Intel Xeon).", "r²SCAN single point with band energies, 2 runs (70 atoms, 18 k-points): 12 s (bands at 60 k-points) and 41 s (bands at 83 k-points) on 16 vCPUs.", "r²SCAN+SOC single point with band energies (70 atoms, 18 k-points, with a search for the band edges over many further k-points): 56 s on 16 vCPUs (Intel Xeon).", "Together these used 37 vCPU-minutes."]}}